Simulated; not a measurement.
{"formula": "NiRu4Ga5", "space_group": "P4/mmm", "property": "optical response and colour of a metal", "method": {"name": "r²SCAN", "program": "dft", "known_error": "In our tests on 21 metals, its reflectance near 633 nm missed the measured one by 4 percentage points in the median, but by 19 to 28 in copper, TiN and AuAl₂, and in an earlier test by 38 in VN."}, "notes": ["The spectrum is that of independent particles, without local fields or spin–orbit coupling. The free electrons' damping isn't calculated, but taken as 0.1 eV. The transitions between bands are smeared by 0.1 eV, and their lifetimes, which would smooth peaks and dips, are left out.", "A reflectance is a flat surface's at normal incidence, and the colour is that of its mirror reflection in daylight. They and ε are means over polarisations. The film is free-standing and has that mean ε, and the sunlight is AM1.5G. The sphere is far smaller than the wavelength, and a value for a range is a mean over photon energy. The dip is the lowest clear local minimum from 390 to 750 nm, and its place is only rough.", "The lowest plasmon is taken as the first energy at which ε₁ rises through zero with an ε₂ under 2, or under 5 if that zero is sharp. The strongest peak of energy loss can lie far higher. Over 8 eV ε₁ often grazes zero, so the plasmon can be many eV wide, and another zero could have counted. Its energy hasn't been tested against measurement."], "structure": {"cell": {"a": 3, "c": 14.666}, "sites": [["Ni", "1a", 0, 0, 0], ["Ru", "2g", 0, 0, 0.1921], ["Ru", "2g", 0, 0, 0.398], ["Ga", "1d", 0.5, 0.5, 0.5], ["Ga", "2h", 0.5, 0.5, 0.0956], ["Ga", "2h", 0.5, 0.5, 0.2962]], "relaxed_in": "r²SCAN", "starting_structure": "a calculated one from the Alexandria database"}, "values": {"unscreened_plasma_energy_of_free_electrons_eV": 5.73, "least_unscreened_plasma_energy_over_polarisations_eV": 4.36, "polarisation_of_plasmon_and_onset": "across c", "lowest_plasmon_eV": 20.26, "interband_onset_eV": null, "reflectance_percent": {"450 nm": 43, "550 nm": 39, "633 nm": 35, "650 nm": 38}, "permittivity_at_633_nm": {"ε1": 1.6, "ε2": 8.0}, "dip_in_reflectance": {"wavelength_nm": 620, "reflectance_percent": 35}, "interband_ε2": {"0.5 eV": 55, "0.75 eV": 29, "1 eV": 17, "1.25 eV": 9.6, "1.5 eV": 8.0, "2 eV": 8.0, "3 eV": 10, "5 eV": 6.5}, "colour_CIELAB": {"L*": 69, "a*": -4, "b*": -5, "C*": 6}, "sunlight_absorbed_by_an_opaque_piece_percent": 40, "daylight_through_a_10_nm_film_percent": 38, "width_of_hyperbolic_range_eV": 0.0, "absorption_of_a_small_sphere_in_water_um2_per_um3": {"400 to 700 nm": 19, "700 to 1350 nm": 8.8}, "mean_interband_ε2_from_800_to_2500_nm": 20}, "ground_state": {"method": "r²SCAN", "program": "dft", "energy_above_hull_meV_per_atom": 29, "magnetic_order": "none"}, "notes_on_the_results": {"notes": ["The free electrons' plasma energy is 5.73 eV (6.3 across c and 4.4 along c). The plasmon is given for light polarised across c, where the crystal conducts best. That polarisation's ε₁ first rises through zero at 1.93 eV, but with an ε₂ of 7.2 that is too damped to count as a plasmon. The lowest zero that is sharp, or has little loss, is the plasmon at 20.26 eV.", "Up to 8 eV, the mean ε₂ of the transitions between bands has local peaks of 13 at 2.5 eV and 12 at 6.9 eV. For light polarised across c, the ε₂ of the transitions between bands is already over 1 at 0.3 eV, the lowest energy that is looked at, so no onset is given. A clear window, in which it stays under 1 just above the plasmon, is looked for only where the plasmon lies under 5 eV.", "Between 0.5 and 5 eV, a small sphere of it in water absorbs with its most prominent peak at 4.86 eV, where its cross-section for each volume is 54 μm² per μm³ and ε is 0.73 + 6.9i. The sphere's plasmon needs ε₁ near −3.5 and a small ε₂.", "From 7.41 eV to 7.65 eV, ε₁ is negative for one polarisation and positive for another, and that is the widest of several such stretches. But to count as hyperbolic it has to be larger in size than ε₂ in both, and no such range is 0.05 eV wide. Within that stretch it comes nearest at 7.60 eV, where ε is −0.78 + 10i across c and 0.87 + 12i along c."]}, "run_times": {"this_property": ["r²SCAN single point with independent-particle optics (10 atoms, 484 k-points, 242-point k-mesh for the optics, 143 bands, k·p interpolation between the k-points): 1.8 min on 4 vCPUs (AMD EPYC)."]}}